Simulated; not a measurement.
{"material": "amorphous SiO₂/largely crystalline HfO₂ with an oxide layer of 50% Sr and 50% Zr, at 10.9×10¹⁴ cations/cm²", "family": "thinner and thicker dipole layers between amorphous silica and largely crystalline hafnia", "design": {"dopant": "Zr", "codopant": "Sr", "share": 50, "cations": 12}, "added_cations_1e14_per_cm2": {"Sr": 5.44, "Zr": 5.44}, "method": "Learned potentials made this structure. NEP89 quenched the two films, and PET-MAD relaxed them, and then, with every mass set to 25 u, melted the middle of the stack at 5000 K, held it at 3200 K for 4.5 ps, cooled it to 1400 K in 9 ps and then to 100 K, and relaxed it. r²SCAN at 500 eV (PAW, Γ point, dipole correction) then relaxed it for up to 12 steps, towards 0.12 eV/Å. Atoms tagged 0 stayed where the potentials put them, and those tagged 2 moved as one body. The undoped stacks' and crystalline oxides' values were calculated beforehand in the DFT code, with the same PAW files. A threshold shift is the vacuum step of a blank, which is the same stack with a layer of HfO₂, less this stack's. The blank's layer has as many cations as this one. What HSE06 adds to the blank is taken from a blank with eight. No cell was tested for whether bonds still join the silica to the hafnia.", "check_against_measurements": "At this dose the method failed its check. With La, Al and Y, mean shifts from the blank were 0.37 V off, where predicting no shift gives 0.29, though the three came out in the measured order. From the stack with no layer, which wasn't the check's zero, they were 0.20 V off. The measured values were interpolated or scaled from other doses, and the other elements and quantities are unchecked at this one. Measured with Sr alone, in other stacks: the most negative of five caps of unknown dose (Kirsch et al., Applied Physics Letters, 2008), whose shifts were 0.25 to 0.6 V in size (Sivasubramani et al., VLSI Symposium 2007). No measured shift was compared for Zr.", "limits": "There is no silicon channel, gate metal or fixed charge, and the layer was put at the interface by hand. The potentials have no explicit long-range electrostatics. PET-MAD's energies favour large dipoles more than r²SCAN's do, so it probably exaggerates differences between layers. The slab's free faces can set its gap. The melt's height is fixed by an assumed volume for each oxide, which the added thickness mostly repeats.", "note": "This is one small glass. Its step scatters from glass to glass by 0.6 to 1.2 V, depending on the layer, so only the mean of many is a prediction. A state's shares are as the DFT code divides it among the atoms, and another division would give other shares.", "zero_of_the_shifts": "The blank only adds HfO₂ to HfO₂, which should shift nothing, yet its vacuum step lies 0.41 ± 0.05 V from that of the stack with no layer, for an unknown cause. So the zero of these shifts is unsure by about that much, and those from the blank were mostly more negative than the measured ones.", "threshold_shift_of_all_cells_V": {"mean": -0.906, "standard_error": 0.074, "cells": 127, "mean_from_the_stack_with_no_layer": -0.501}, "r2SCAN": {"vacuum_step_hafnia_less_silica_eV": -0.843, "slab_gap_eV": 4.338, "highest_filled_state_shares": {"Si": 0.04, "O": 0.94, "Hf": 0.0, "Zr": 0.0, "Sr": 0.01}, "lowest_empty_state_shares": {"Si": 0.0, "O": 0.37, "Hf": 0.28, "Zr": 0.32, "Sr": 0.02}, "threshold_shift_V": -0.781, "largest_force_left_eV_per_angstrom": 0.091, "dopants": {"Sr": {"effective_coordination_number": 6.08, "oxygen_bond_angstrom": 2.575, "share_of_its_oxygens_on_Si": 0.44, "share_of_its_oxygens_on_Hf": 0.41}, "Zr": {"effective_coordination_number": 5.13, "oxygen_bond_angstrom": 2.064, "share_of_its_oxygens_on_Si": 0.31, "share_of_its_oxygens_on_Hf": 0.46}}, "Si_O_Si_bridges": 43, "oxygens_on_one_Si": 11, "O_O_bonds": 0}, "structure_from_the_learned_potentials": {"cell_angstrom": [10.5, 10.5, 30.0], "elements": "Si Si O O O O Si Si O Si Si Si O O Si O O O O O Si Si Si O Si Si O O Si Si O Si O O O O O Si Si O O O O O O O O O O O Si O Si O O O Si O O O Si O O O O O O O O Si Si O O O O O Hf Hf Hf O O O Hf O O O O O Hf O Hf O Hf O O O O Hf O O Hf O Hf Hf Hf O O Hf Hf O Hf O O O O O Hf O O O O O Hf Hf Hf O Hf O Hf O O O O O O Hf O O O O O Hf O Hf O O O Zr O O O Zr O Zr Zr O Sr O Sr O Sr O O O Sr O O O O Zr Sr Sr Zr O", "tags": "111011101000100000101010100111110001000011100110010010100101111001100101112111111212122221212121122212221112112222121112212121122211112222221121111111111111111111111111111111", "positions_angstrom": [[1.353, 3.219, 12.192], [8.165, 1.004, 8.964], [1.788, 5.684, 9.336], [2.651, 1.291, 6.998], [2.178, 1.708, 12.695], [0.11, 10.017, 11.922], [3.857, 9.68, 12.543], [8.625, 1.405, 5.888], [4.713, 4.967, 12.759], [2.862, 2.906, 6.928], [1.826, 6.92, 8.281], [10.411, 3.842, 5.838], [3.241, 9.445, 11.028], [6.499, 3.457, 7.162], [7.624, 4.631, 7.206], [4.256, 3.054, 6.007], [7.015, 5.874, 6.382], [8.949, 10.359, 5.466], [3.59, 6.37, 17.93], [7.37, 8.236, 5.34], [0.213, 0.691, 10.799], [3.783, 0.12, 7.035], [2.892, 4.537, 9.715], [3.461, 9.398, 6.004], [1.833, 0.67, 13.88], [7.291, 8.768, 8.546], [8.755, 1.414, 7.531], [0.282, 0.616, 14.399], [9.222, 4.889, 12.292], [7.53, 3.843, 9.973], [1.98, 3.781, 13.751], [5.317, 5.299, 11.296], [2.096, 7.242, 5.135], [6.136, 8.044, 7.656], [7.091, 1.838, 5.402], [6.191, 3.512, 16.041], [9.135, 4.276, 6.751], [0.604, 6.722, 5.622], [6.324, 7.329, 6.192], [3.176, 3.6, 8.387], [2.469, 6.388, 14.158], [2.483, 1.128, 15.316], [7.448, 2.312, 9.53], [7.843, 4.937, 8.769], [9.776, 2.42, 5.256], [7.668, 7.987, 9.901], [1.718, 8.296, 9.192], [1.421, 3.504, 6.421], [3.222, 7.095, 7.458], [8.629, 3.993, 11.11], [3.409, 7.758, 5.98], [8.639, 8.682, 7.587], [7.694, 7.469, 11.444], [4.869, 7.239, 5.471], [4.704, 0.435, 12.938], [10.0, 7.893, 5.357], [8.78, 8.806, 5.938], [1.472, 0.373, 9.776], [7.026, 10.352, 8.794], [4.437, 8.184, 12.775], [2.182, 4.938, 14.886], [6.109, 4.041, 10.701], [2.431, 3.687, 11.01], [5.224, 0.85, 6.811], [3.758, 9.966, 8.496], [0.33, 4.648, 12.241], [4.138, 5.494, 10.188], [0.204, 5.249, 5.002], [0.657, 6.54, 7.24], [2.562, 9.683, 9.591], [5.748, 2.313, 6.29], [9.351, 0.535, 9.924], [3.418, 9.031, 17.891], [3.441, 4.126, 19.093], [7.925, 2.525, 24.993], [8.839, 8.076, 19.09], [10.292, 4.036, 17.365], [4.856, 4.241, 20.848], [4.871, 7.731, 20.99], [3.293, 0.891, 19.246], [6.088, 0.885, 19.379], [2.676, 6.03, 24.987], [10.104, 7.8, 20.771], [10.367, 2.528, 24.936], [3.664, 4.595, 15.579], [7.927, 6.024, 24.988], [2.669, 9.529, 24.99], [10.321, 7.781, 22.979], [9.072, 7.777, 24.566], [4.411, 7.921, 15.56], [6.485, 9.525, 23.466], [8.882, 9.516, 21.114], [9.073, 0.774, 24.568], [3.622, 9.334, 20.681], [7.598, 4.272, 23.176], [1.175, 7.717, 19.272], [8.551, 0.794, 19.219], [3.819, 0.776, 24.566], [5.071, 0.775, 22.981], [7.6, 0.773, 23.18], [2.154, 2.502, 19.571], [5.072, 7.774, 22.979], [3.819, 7.778, 24.563], [3.822, 4.277, 24.567], [9.983, 0.721, 20.885], [6.146, 9.543, 21.317], [3.674, 6.087, 20.817], [1.236, 6.03, 23.46], [0.732, 1.13, 16.46], [6.124, 5.942, 21.338], [6.485, 6.024, 23.465], [7.599, 7.776, 23.178], [5.071, 4.275, 22.983], [10.323, 0.776, 22.98], [0.974, 2.649, 21.253], [10.368, 6.029, 24.933], [2.23, 5.982, 19.464], [10.326, 8.161, 14.338], [0.935, 9.541, 21.204], [2.349, 7.78, 23.172], [2.35, 0.779, 23.174], [0.786, 0.868, 19.374], [6.484, 2.522, 23.466], [7.472, 2.465, 19.796], [1.233, 9.53, 23.46], [8.902, 2.512, 21.222], [4.676, 0.716, 20.798], [10.363, 9.53, 24.935], [1.236, 2.528, 23.462], [2.674, 2.529, 24.992], [8.876, 5.46, 16.764], [9.061, 6.037, 20.925], [1.047, 5.98, 21.296], [6.212, 2.614, 21.366], [5.11, 9.525, 24.933], [9.072, 4.274, 24.563], [5.116, 2.525, 24.94], [5.118, 6.029, 24.939], [7.921, 9.525, 24.998], [2.35, 4.278, 23.176], [5.95, 7.849, 19.358], [10.056, 4.318, 20.883], [10.322, 4.274, 22.977], [2.042, 9.69, 19.24], [0.816, 4.522, 19.177], [6.78, 9.32, 17.486], [0.78, 9.836, 17.257], [9.309, 9.62, 13.585], [9.003, 6.476, 11.802], [8.549, 4.554, 13.729], [8.893, 3.822, 19.043], [7.464, 4.976, 15.407], [6.612, 6.473, 14.53], [4.704, 4.65, 17.388], [5.08, 8.068, 17.418], [1.038, 5.021, 16.032], [7.343, 1.124, 16.594], [6.054, 6.059, 17.113], [2.062, 8.299, 15.814], [1.474, 2.655, 17.55], [1.1, 7.433, 12.26], [9.564, 2.367, 16.544], [6.012, 3.948, 19.119], [8.398, 10.132, 15.22], [7.538, 5.95, 19.102], [6.33, 6.555, 11.53], [0.236, 2.219, 11.397], [2.434, 9.668, 13.502], [7.864, 8.699, 12.445], [4.707, 6.722, 13.995], [9.015, 8.254, 16.629], [4.299, 2.661, 13.773], [7.392, 9.524, 19.571], [3.687, 2.542, 21.081]]}, "structure_after_r2SCAN": {"cell_angstrom": [10.5, 10.5, 30.0], "elements": "Si Si O O O O Si Si O Si Si Si O O Si O O O O O Si Si Si O Si Si O O Si Si O Si O O O O O Si Si O O O O O O O O O O O Si O Si O O O Si O O O Si O O O O O O O O Si Si O O O O O Hf Hf Hf O O O Hf O O O O O Hf O Hf O Hf O O O O Hf O O Hf O Hf Hf Hf O O Hf Hf O Hf O O O O O Hf O O O O O Hf Hf Hf O Hf O Hf O O O O O O Hf O O O O O Hf O Hf O O O Zr O O O Zr O Zr Zr O Sr O Sr O Sr O O O Sr O O O O Zr Sr Sr Zr O", "tags": "111011101000100000101010100111110001000011100110010010100101111001100101112111111212122221212121122212221112112222121112212121122211112222221121111111111111111111111111111111", "positions_angstrom": [[1.428, 3.2, 12.122], [8.162, 0.997, 8.957], [1.816, 5.706, 9.357], [2.651, 1.291, 6.998], [2.292, 1.693, 12.578], [0.212, 9.974, 11.786], [3.942, 9.675, 12.424], [8.625, 1.405, 5.888], [4.728, 4.946, 12.658], [2.862, 2.906, 6.928], [1.826, 6.92, 8.281], [10.411, 3.842, 5.838], [3.188, 9.447, 10.974], [6.499, 3.457, 7.162], [7.624, 4.631, 7.206], [4.256, 3.054, 6.007], [7.015, 5.874, 6.382], [8.949, 10.359, 5.466], [3.682, 6.39, 17.692], [7.37, 8.236, 5.34], [0.252, 0.695, 10.721], [3.783, 0.12, 7.035], [2.934, 4.555, 9.69], [3.461, 9.398, 6.004], [1.959, 0.666, 13.775], [7.291, 8.768, 8.546], [8.755, 1.414, 7.531], [0.398, 0.607, 14.247], [9.307, 4.86, 12.177], [7.542, 3.813, 9.944], [1.991, 3.742, 13.674], [5.358, 5.265, 11.212], [2.096, 7.242, 5.135], [6.136, 8.044, 7.656], [7.091, 1.838, 5.402], [6.23, 3.493, 15.829], [9.135, 4.276, 6.751], [0.604, 6.722, 5.622], [6.324, 7.329, 6.192], [3.176, 3.6, 8.387], [2.557, 6.379, 13.936], [2.584, 1.148, 15.205], [7.422, 2.295, 9.489], [7.843, 4.937, 8.769], [9.776, 2.42, 5.256], [7.693, 7.977, 9.874], [1.684, 8.308, 9.156], [1.421, 3.504, 6.421], [3.222, 7.095, 7.458], [8.678, 3.928, 11.04], [3.409, 7.758, 5.98], [8.639, 8.682, 7.587], [7.75, 7.42, 11.396], [4.869, 7.239, 5.471], [4.813, 0.433, 12.762], [10.0, 7.893, 5.357], [8.78, 8.806, 5.938], [1.47, 0.409, 9.65], [7.026, 10.352, 8.794], [4.572, 8.191, 12.558], [2.253, 4.965, 14.719], [6.122, 3.971, 10.678], [2.522, 3.688, 10.972], [5.224, 0.85, 6.811], [3.758, 9.966, 8.496], [0.41, 4.641, 12.109], [4.207, 5.504, 10.089], [0.204, 5.249, 5.002], [0.657, 6.54, 7.24], [2.534, 9.695, 9.542], [5.748, 2.313, 6.29], [9.349, 0.554, 9.92], [3.517, 9.034, 17.653], [3.49, 4.138, 18.841], [7.966, 2.536, 24.705], [8.907, 8.069, 18.837], [10.348, 4.057, 17.12], [4.9, 4.249, 20.58], [4.914, 7.736, 20.713], [3.343, 0.886, 18.979], [6.138, 0.887, 19.095], [2.716, 6.04, 24.698], [10.169, 7.803, 20.492], [10.408, 2.539, 24.648], [3.728, 4.609, 15.387], [7.968, 6.034, 24.7], [2.71, 9.54, 24.702], [10.362, 7.791, 22.691], [9.113, 7.788, 24.277], [4.485, 7.958, 15.321], [6.526, 9.536, 23.177], [8.937, 9.531, 20.84], [9.114, 0.785, 24.28], [3.677, 9.329, 20.412], [7.639, 4.282, 22.888], [1.24, 7.715, 18.99], [8.609, 0.803, 18.945], [3.86, 0.787, 24.278], [5.112, 0.786, 22.693], [7.641, 0.783, 22.892], [2.217, 2.503, 19.301], [5.112, 7.785, 22.691], [3.86, 7.789, 24.275], [3.862, 4.288, 24.279], [10.041, 0.736, 20.591], [6.198, 9.553, 21.038], [3.719, 6.098, 20.556], [1.276, 6.041, 23.172], [0.781, 1.13, 16.295], [6.173, 5.942, 21.05], [6.526, 6.035, 23.176], [7.64, 7.787, 22.89], [5.112, 4.286, 22.694], [10.363, 0.787, 22.692], [1.017, 2.645, 20.966], [10.409, 6.04, 24.645], [2.287, 5.986, 19.194], [10.431, 8.148, 14.158], [0.986, 9.563, 20.905], [2.39, 7.791, 22.883], [2.391, 0.79, 22.886], [0.829, 0.892, 19.051], [6.525, 2.533, 23.178], [7.525, 2.473, 19.529], [1.274, 9.54, 23.172], [8.945, 2.513, 20.954], [4.732, 0.712, 20.518], [10.404, 9.54, 24.647], [1.277, 2.539, 23.174], [2.715, 2.54, 24.703], [8.939, 5.492, 16.556], [9.124, 6.046, 20.667], [1.103, 5.993, 21.015], [6.258, 2.616, 21.084], [5.151, 9.536, 24.645], [9.113, 4.284, 24.275], [5.157, 2.536, 24.651], [5.159, 6.04, 24.651], [7.961, 9.536, 24.71], [2.391, 4.289, 22.888], [6.029, 7.853, 19.103], [10.106, 4.324, 20.607], [10.363, 4.285, 22.689], [2.098, 9.691, 18.958], [0.866, 4.541, 18.914], [6.861, 9.312, 17.231], [0.869, 9.802, 17.037], [9.415, 9.613, 13.434], [9.069, 6.434, 11.675], [8.648, 4.529, 13.612], [8.946, 3.831, 18.786], [7.508, 4.974, 15.239], [6.708, 6.469, 14.315], [4.772, 4.652, 17.168], [5.172, 8.073, 17.17], [1.118, 5.139, 15.864], [7.349, 1.106, 16.361], [6.133, 6.058, 16.858], [2.124, 8.233, 15.636], [1.541, 2.699, 17.289], [1.167, 7.392, 12.069], [9.624, 2.387, 16.308], [6.07, 3.954, 18.859], [8.542, 10.149, 15.073], [7.597, 5.96, 18.867], [6.4, 6.487, 11.461], [0.303, 2.2, 11.352], [2.568, 9.664, 13.434], [7.925, 8.64, 12.404], [4.807, 6.74, 13.803], [9.112, 8.208, 16.41], [4.399, 2.647, 13.658], [7.455, 9.526, 19.312], [3.739, 2.54, 20.8]]}, "run_times": ["melt and quench of 2 cells with the learned potential PET-MAD, 64 runs (174 atoms): 2,868 to 5,263 s each on 4 vCPUs (AMD EPYC, Intel Xeon).", "r²SCAN relaxation, 127 runs (174 atoms): 126 to 1,047 s each on 16 vCPUs (AMD EPYC, Intel Xeon).", "HSE06 single point, 4 runs (174 atoms): 421 to 773 s each on 16 vCPUs (AMD EPYC)."]}